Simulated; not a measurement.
{"formula": "ZrNb4Mo5", "space_group": "P4/mmm", "property": "electric field gradients and quadrupole couplings", "method": {"name": "r²SCAN", "program": "dft", "known_error": "In our tests on 74 crystals, 83 quadrupole couplings of various elements lay typically 10% from the measured ones, and within 25% four times in five, though small ones can be far off."}, "caution": "Some of these results are doubtful; see the notes after them.", "values": {"sites": null}, "structure": {"cell": {"a": 3.236, "c": 16.258}, "sites": [["Zr", "1a", 0, 0, 0], ["Nb", "2g", 0, 0, 0.2035], ["Nb", "2g", 0, 0, 0.4015], ["Mo", "1d", 0.5, 0.5, 0.5], ["Mo", "2h", 0.5, 0.5, 0.1079], ["Mo", "2h", 0.5, 0.5, 0.3033]], "relaxed_in": "r²SCAN", "starting_structure": "a calculated one from the Alexandria database"}, "ground_state": {"method": "r²SCAN", "program": "dft", "energy_above_hull_meV_per_atom": 47, "magnetic_order": "none"}, "notes_on_the_results": {"notes": ["The gradients are for atoms at rest. Vzz is the tensor's principal value of largest size, in 10²¹ V/m², and η its asymmetry. C_Q is the size of eQVzz/h, for ⁹³Nb, which has spin 9/2 and Q = −320 mb (Stone, IAEA, INDC(NDS)-0833, 2021). A site's number counts its element's sites in the structure's order. None is given as a value, since a gradient at Nb didn't settle.", "The gradient at Nb1 didn't settle, since its Vzz of about +0.42 changes by 0.18 on a coarser mesh of k-points.", "The gradient at Nb2 didn't settle, since its Vzz of about −0.08 changes by 0.17 on a coarser mesh of k-points.", "Vzz at other sites: Zr −1.81, Mo1 −0.20, Mo2 +2.00, Mo3 −0.77. Vzz at Mo1 is unsure, since it changes much with the k-points.", "At another element's site that isn't called unsure, a coarser mesh of k-points may change the gradient by up to a quarter, or by 0.04 × 10²¹ V/m² where it is small."]}, "run_times": {"this_property": ["r²SCAN single point with electric field gradients, 2 runs (10 atoms): 10 s (1,176 k-points) and 18 s (2,352 k-points) on 16 vCPUs (AMD EPYC)."]}}